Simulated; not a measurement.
{"formula": "RbCl", "space_group": "Fm-3m", "property": "sound speeds, the Debye temperature, and rough estimates of the thermal conductivity", "method": {"name": "Christoffel's equation for sound, starting from the crystal as relaxed in r²SCAN+D3", "program": "dft", "run_in": "r²SCAN+D3", "by_quantity": ["Debye temperature, longitudinal speed of sound, transverse speed of sound: r²SCAN+D3, from the elastic constants"], "in_general": "The elastic constants, from strained cells in the ground state's own method, give the speeds and the Debye temperature. Cahill's model gives the conductivity of a glass, and Slack's formula a rough one for the crystal, with no scattering calculated and the anharmonicity guessed from Poisson's ratio. In our test on 51 measured crystals, with r²SCAN's elastic constants, Slack's was typically off by a factor of 2.6, either way. The ground state's own program gives the stresses. Our own scripts fit the elastic constants to them, and apply the published formulas."}, "values": {"longitudinal_sound_speed_of_a_polycrystal_in_km/s": 3.22, "shear_sound_speed_of_a_polycrystal_in_km/s": 1.74, "Debye_mean_of_the_sound_speeds_in_km/s": 1.83, "highest_sound_speed_in_any_direction_in_km/s": 3.97, "lowest_sound_speed_in_any_direction_in_km/s": 1.26, "acoustic_impedance_of_a_polycrystal_in_MRayl": 9.2, "Debye_temperature_from_the_elastic_constants_in_K": 166, "least_lattice_thermal_conductivity_at_300_K_by_Cahill's_model_in_W/(m_K)": 0.34, "lattice_thermal_conductivity_at_300_K_by_Slack's_formula_in_W/(m_K)": 2.0}, "structure": {"cell": {"a": 6.562}, "sites": [["Rb", "4a", 0, 0, 0], ["Cl", "4b", 0.5, 0.5, 0.5]], "relaxed_in": "r²SCAN+D3", "starting_structure": "a measured one from the Crystallography Open Database"}, "notes_on_the_results": {"notes": ["Sound, from the elastic constants by the DFT code's r²SCAN+D3: in a polycrystal 3.22 km/s lengthwise and 1.74 in shear, from a bulk modulus of 18.0 GPa, a shear modulus of 8.6 GPa and a density of 2.84 g/cm³. Its acoustic impedance is 9.2 MRayl.", "The three waves' speeds in km/s are 3.97, 1.26 and 1.26 along a. Over all directions they range from 1.26 to 3.97.", "Debye temperature: 166 K, from a mean speed of 1.83 km/s, which is over the single crystal's directions and weights the slowest waves most.", "Cahill's model gives 0.34 W/(m K) at 300 K for the conductivity that its lattice would have as a glass, which is roughly the least that it could have.", "Slack's formula gives 2 W/(m K) at 300 K, for 2 atoms in the primitive cell and a Grüneisen parameter of 1.73, which is only guessed from Poisson's ratio, 0.29. No scattering of phonons was calculated."]}, "run_times": {"this_calculation": ["r²SCAN+D3 relaxation in a fixed cell for the elastic constants, 2 runs (2 atoms, 7×7×7 k-mesh, 1 step): 3 s each on 4 vCPUs (Intel Xeon)."]}}